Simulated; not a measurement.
{"material": "amorphous SiO₂/largely crystalline HfO₂ with an oxide layer of 75% Ac and 25% Mg", "family": "dipole layers between amorphous silica and largely crystalline hafnia", "design": {"dopant": "Mg", "codopant": "Ac", "share": 75}, "added_cations_1e14_per_cm2": {"Ac": 5.44, "Mg": 1.81}, "method": "Learned potentials made this structure. NEP89 quenched the two films, and PET-MAD relaxed them, and then, with every mass set to 25 u, melted the middle of the stack at 5000 K, held it at 3200 K for 4.5 ps, cooled it to 1400 K in 9 ps and then to 100 K, and relaxed it. r²SCAN at 500 eV (PAW, Γ point, dipole correction) then relaxed it for up to 12 steps, towards 0.12 eV/Å. Atoms tagged 0 stayed where the potentials put them, and those tagged 2 moved as one body. The undoped stacks' and crystalline oxides' values were calculated beforehand in the DFT code, with the same PAW files. A threshold shift is the vacuum step of a blank, which is the same stack with a layer of HfO₂, less this stack's.", "check_against_measurements": "This method missed its check: for six elements, differences between mean shifts were 0.32 V off, where 0.25 was allowed and predicting no change gives 0.44. That supports a large change's direction, and not its size. The other quantities are unchecked. No measured shift was compared for Ac.", "limits": "There is no silicon channel, gate metal or fixed charge, and the layer was put at the interface by hand. The potentials have no explicit long-range electrostatics. PET-MAD's energies favour large dipoles more than r²SCAN's do, so it probably exaggerates differences between layers. The slab's free faces can set its gap. The melt's height is fixed by an assumed volume for each oxide, which the added thickness mostly repeats.", "note": "This is one small glass. Its step scatters from glass to glass by 0.6 to 1.2 V, depending on the layer, so only the mean of many is a prediction. A state's shares are as the DFT code divides it among the atoms, and another division would give other shares.", "zero_of_the_shifts": "The blank only adds HfO₂ to HfO₂, which should shift nothing, yet its vacuum step lies 0.26 ± 0.05 V from that of the stack with no layer, for an unknown cause. So the zero of these shifts is unsure by about that much, and those from the blank were mostly more negative than the measured ones.", "threshold_shift_of_all_cells_V": {"mean": -0.437, "standard_error": 0.076, "cells": 127, "mean_from_the_stack_with_no_layer": -0.168}, "r2SCAN": {"vacuum_step_hafnia_less_silica_eV": -1.327, "slab_gap_eV": 4.146, "highest_filled_state_shares": {"O": 0.93, "Si": 0.01, "Hf": 0.02, "Ac": 0.04, "Mg": 0.0}, "lowest_empty_state_shares": {"O": 0.39, "Si": 0.0, "Hf": 0.61, "Ac": 0.0, "Mg": 0.0}, "threshold_shift_V": 0.78, "largest_force_left_eV_per_angstrom": 0.104, "dopants": {"Ac": {"effective_coordination_number": 5.48, "oxygen_bond_angstrom": 2.522, "share_of_its_oxygens_on_Si": 0.55, "share_of_its_oxygens_on_Hf": 0.62}, "Mg": {"effective_coordination_number": 4.43, "oxygen_bond_angstrom": 2.032, "share_of_its_oxygens_on_Si": 0.8, "share_of_its_oxygens_on_Hf": 0.4}}, "Si_O_Si_bridges": 37, "oxygens_on_one_Si": 22, "O_O_bonds": 0}, "structure_from_the_learned_potentials": {"cell_angstrom": [10.5, 10.5, 30.0], "elements": "O O Si Si O O O O O Si O O O Si Si Si O O Si O Si O O Si O Si O Si O O O O O O O Si Si O Si O Si Si Si O O O Si Si O Si O O O O Si O O Si O O O O O O Si O O O O O Si O Hf O O O O Hf Hf Hf O O O O O Hf O Hf O Hf O O O O Hf Hf O O Hf O O O Hf Hf Hf O O O O Hf O O Hf O O Hf Hf O O O O O O O O Hf O Hf O O O O Hf O O O Hf Hf O Hf O O Hf O O O Ac O O O Ac O Ac Mg Ac O O O O Mg Ac Ac O", "tags": "0101110001010011111010110011101101100000001000010100000110111011010100112212122211112121211122221212111212221122211211221221111211121221222112121111111111111111111", "positions_angstrom": [[4.548, 9.423, 6.53], [9.877, 3.512, 9.595], [1.286, 8.733, 9.139], [0.47, 2.38, 10.012], [4.424, 8.638, 14.948], [3.811, 1.731, 11.311], [8.358, 1.677, 8.7], [8.595, 7.397, 7.993], [8.01, 4.345, 7.805], [4.274, 5.77, 10.45], [7.079, 8.586, 6.04], [10.335, 1.246, 10.989], [4.397, 6.359, 8.917], [4.321, 5.8, 7.42], [3.573, 1.461, 18.567], [5.851, 9.542, 14.872], [5.709, 10.499, 13.595], [8.826, 6.524, 10.444], [6.877, 10.184, 17.682], [0.946, 1.65, 8.682], [9.388, 7.642, 9.436], [2.76, 8.645, 8.451], [6.166, 1.019, 10.054], [6.252, 4.184, 14.758], [8.089, 6.135, 5.814], [7.242, 4.876, 6.46], [5.723, 3.793, 13.283], [3.45, 2.732, 10.072], [7.084, 8.552, 14.941], [6.336, 0.711, 5.558], [1.018, 8.766, 18.437], [4.248, 4.122, 10.295], [6.229, 2.314, 7.597], [6.174, 8.913, 18.572], [2.207, 4.783, 13.387], [0.662, 1.818, 7.071], [0.393, 9.435, 6.464], [3.767, 2.085, 8.532], [6.037, 2.273, 6.0], [2.039, 2.406, 6.495], [8.977, 3.139, 8.269], [6.831, 1.205, 8.598], [2.931, 8.746, 14.195], [0.237, 0.528, 6.165], [6.647, 10.227, 7.977], [4.456, 2.57, 5.859], [3.451, 2.866, 7.114], [10.392, 10.067, 11.178], [1.895, 8.942, 6.022], [1.986, 6.124, 12.503], [9.952, 2.892, 6.986], [6.951, 3.549, 5.488], [3.434, 4.455, 7.396], [9.718, 8.455, 5.871], [8.378, 7.651, 6.406], [5.449, 6.314, 11.362], [1.867, 3.074, 10.495], [3.227, 8.516, 6.877], [10.324, 9.922, 12.74], [2.517, 7.359, 13.467], [1.934, 9.022, 15.456], [3.613, 6.975, 6.55], [8.619, 4.658, 12.231], [0.399, 6.23, 12.164], [6.135, 9.835, 6.479], [2.827, 6.195, 11.115], [0.512, 7.299, 9.315], [9.345, 9.116, 10.267], [0.296, 9.447, 8.077], [5.799, 5.492, 6.854], [9.287, 6.129, 11.961], [1.367, 9.6, 10.504], [1.394, 0.071, 22.982], [5.229, 8.825, 22.503], [3.603, 7.931, 19.791], [0.026, 0.075, 24.455], [5.898, 5.316, 18.329], [9.231, 1.821, 24.083], [1.393, 7.071, 22.981], [9.231, 8.819, 24.085], [7.168, 1.119, 18.421], [8.275, 9.46, 17.391], [1.361, 0.015, 20.865], [0.988, 3.638, 20.9], [5.274, 7.074, 24.461], [7.596, 7.173, 18.749], [8.086, 0.071, 24.511], [5.762, 5.132, 20.335], [2.506, 1.821, 22.699], [0.527, 1.723, 20.122], [2.388, 3.724, 16.703], [7.479, 3.241, 15.279], [0.026, 7.074, 24.456], [8.086, 3.572, 24.509], [3.978, 8.82, 24.086], [6.642, 7.071, 22.987], [4.99, 4.076, 15.784], [10.479, 5.327, 22.498], [10.218, 9.528, 16.998], [7.754, 1.821, 22.699], [6.53, 0.024, 20.894], [1.369, 2.091, 14.513], [1.12, 2.005, 16.657], [1.394, 3.571, 22.982], [5.14, 9.077, 20.408], [8.085, 7.07, 24.512], [5.274, 0.073, 24.46], [7.755, 5.322, 22.698], [9.33, 0.32, 20.415], [7.768, 1.52, 20.349], [7.756, 8.82, 22.699], [5.274, 3.573, 24.461], [3.978, 5.321, 24.087], [8.192, 6.277, 17.077], [9.245, 3.015, 19.812], [3.979, 1.82, 24.088], [8.365, 7.002, 14.976], [10.473, 0.471, 15.713], [10.479, 8.826, 22.499], [5.228, 5.326, 22.504], [4.676, 2.624, 18.3], [0.026, 3.572, 24.454], [2.833, 3.572, 24.509], [3.798, 4.907, 19.826], [9.664, 5.366, 14.749], [2.427, 6.309, 19.567], [6.641, 3.402, 20.796], [6.643, 0.07, 22.988], [6.248, 7.167, 20.625], [0.179, 0.988, 18.191], [8.461, 7.101, 12.953], [2.834, 0.071, 24.51], [10.026, 4.932, 20.431], [10.479, 1.826, 22.497], [2.507, 8.822, 22.695], [9.035, 8.039, 19.649], [9.23, 5.321, 24.084], [6.642, 3.572, 22.987], [5.227, 1.826, 22.503], [4.09, 4.391, 17.558], [8.125, 5.448, 19.73], [2.833, 7.071, 24.509], [0.115, 8.975, 20.361], [2.506, 5.322, 22.697], [2.297, 2.142, 19.244], [2.876, 10.047, 13.248], [0.829, 5.72, 16.333], [9.994, 7.89, 15.892], [2.997, 6.296, 17.614], [5.865, 10.316, 16.387], [3.381, 8.975, 17.43], [6.767, 5.704, 14.583], [4.88, 10.167, 11.393], [1.005, 0.073, 14.079], [9.56, 3.214, 13.927], [4.169, 0.104, 19.298], [1.054, 7.126, 20.867], [0.58, 5.498, 18.855], [2.96, 0.898, 17.115], [6.709, 5.474, 12.496], [7.993, 3.805, 17.6], [3.458, 2.834, 13.617], [10.158, 3.413, 16.574]]}, "structure_after_r2SCAN": {"cell_angstrom": [10.5, 10.5, 30.0], "elements": "O O Si Si O O O O O Si O O O Si Si Si O O Si O Si O O Si O Si O Si O O O O O O O Si Si O Si O Si Si Si O O O Si Si O Si O O O O Si O O Si O O O O O O Si O O O O O Si O Hf O O O O Hf Hf Hf O O O O O Hf O Hf O Hf O O O O Hf Hf O O Hf O O O Hf Hf Hf O O O O Hf O O Hf O O Hf Hf O O O O O O O O Hf O Hf O O O O Hf O O O Hf Hf O Hf O O Hf O O O Ac O O O Ac O Ac Mg Ac O O O O Mg Ac Ac O", "tags": "0101110001010011111010110011101101100000001000010100000110111011010100112212122211112121211122221212111212221122211211221221111211121221222112121111111111111111111", "positions_angstrom": [[4.548, 9.423, 6.53], [9.906, 3.523, 9.566], [1.286, 8.733, 9.139], [0.484, 2.388, 10.004], [4.388, 8.292, 14.766], [3.782, 1.595, 11.254], [8.358, 1.677, 8.7], [8.595, 7.397, 7.993], [8.01, 4.345, 7.805], [4.268, 5.673, 10.42], [7.079, 8.586, 6.04], [10.299, 1.253, 10.966], [4.397, 6.359, 8.917], [4.321, 5.8, 7.42], [3.545, 1.022, 18.407], [5.834, 9.171, 14.726], [5.735, 10.2, 13.509], [8.826, 6.398, 10.328], [6.855, 9.708, 17.52], [0.946, 1.65, 8.682], [9.382, 7.593, 9.426], [2.76, 8.645, 8.451], [6.199, 1.048, 10.056], [6.254, 3.828, 14.54], [8.089, 6.135, 5.814], [7.242, 4.876, 6.46], [5.696, 3.513, 13.065], [3.468, 2.662, 10.08], [7.044, 8.159, 14.806], [6.336, 0.711, 5.558], [0.922, 8.314, 18.244], [4.304, 4.037, 10.246], [6.229, 2.314, 7.597], [6.151, 8.416, 18.376], [2.092, 4.482, 13.3], [0.662, 1.818, 7.071], [0.393, 9.435, 6.464], [3.767, 2.085, 8.532], [6.037, 2.273, 6.0], [2.039, 2.406, 6.495], [8.977, 3.139, 8.269], [6.831, 1.205, 8.598], [2.902, 8.439, 14.024], [0.237, 0.528, 6.165], [6.647, 10.227, 7.977], [4.456, 2.57, 5.859], [3.451, 2.866, 7.114], [10.303, 10.051, 11.104], [1.895, 8.942, 6.022], [1.915, 5.825, 12.416], [9.952, 2.892, 6.986], [6.951, 3.549, 5.488], [3.434, 4.455, 7.396], [9.718, 8.455, 5.871], [8.378, 7.651, 6.406], [5.423, 6.241, 11.338], [1.885, 3.048, 10.497], [3.227, 8.516, 6.877], [10.137, 9.869, 12.65], [2.401, 7.016, 13.443], [1.898, 8.802, 15.266], [3.613, 6.975, 6.55], [8.569, 4.379, 11.983], [0.355, 5.97, 12.008], [6.135, 9.835, 6.479], [2.796, 6.0, 11.062], [0.512, 7.299, 9.315], [9.265, 9.081, 10.207], [0.296, 9.447, 8.077], [5.799, 5.492, 6.854], [9.249, 5.848, 11.806], [1.298, 9.614, 10.487], [1.23, -0.444, 22.778], [5.064, 8.31, 22.298], [3.505, 7.495, 19.583], [-0.139, -0.441, 24.25], [5.866, 4.921, 18.135], [9.067, 1.305, 23.878], [1.229, 6.556, 22.776], [9.067, 8.304, 23.88], [7.104, 0.639, 18.268], [8.277, 9.041, 17.208], [1.241, -0.493, 20.681], [0.875, 3.148, 20.71], [5.11, 6.558, 24.256], [7.516, 6.635, 18.526], [7.921, -0.445, 24.306], [5.69, 4.64, 20.127], [2.341, 1.306, 22.494], [0.47, 1.227, 19.9], [2.417, 3.271, 16.429], [7.458, 2.844, 15.016], [-0.138, 6.558, 24.251], [7.921, 3.056, 24.305], [3.814, 8.304, 23.882], [6.478, 6.556, 22.783], [5.021, 3.672, 15.605], [10.314, 4.811, 22.293], [10.201, 9.115, 16.753], [7.589, 1.306, 22.494], [6.442, -0.472, 20.712], [1.343, 1.684, 14.324], [1.066, 1.601, 16.415], [1.229, 3.056, 22.777], [5.082, 8.582, 20.198], [7.921, 6.555, 24.307], [5.11, -0.443, 24.255], [7.59, 4.807, 22.493], [9.246, -0.199, 20.179], [7.709, 1.034, 20.175], [7.592, 8.305, 22.494], [5.11, 3.057, 24.257], [3.813, 4.805, 23.883], [8.198, 5.826, 16.88], [9.164, 2.517, 19.616], [3.814, 1.304, 23.883], [8.34, 6.606, 14.815], [10.361, 0.107, 15.516], [10.315, 8.31, 22.294], [5.063, 4.81, 22.299], [4.619, 2.214, 18.115], [-0.139, 3.057, 24.249], [2.669, 3.056, 24.305], [3.729, 4.478, 19.586], [9.589, 4.981, 14.49], [2.353, 5.866, 19.311], [6.532, 2.902, 20.613], [6.479, -0.445, 22.783], [6.146, 6.659, 20.472], [0.166, 0.586, 17.983], [8.382, 6.789, 12.797], [2.669, -0.445, 24.305], [9.976, 4.476, 20.186], [10.314, 1.31, 22.292], [2.343, 8.306, 22.49], [8.925, 7.5, 19.491], [9.066, 4.805, 23.879], [6.478, 3.056, 22.783], [5.063, 1.311, 22.299], [4.058, 3.97, 17.348], [8.049, 4.929, 19.533], [2.668, 6.555, 24.304], [0.006, 8.463, 20.125], [2.342, 4.806, 22.492], [2.311, 1.656, 19.199], [2.863, 9.678, 13.012], [0.82, 5.293, 16.015], [10.002, 7.485, 15.654], [2.972, 5.874, 17.38], [5.82, 9.895, 16.256], [3.378, 8.56, 17.219], [6.724, 5.362, 14.442], [4.942, 10.013, 11.27], [0.987, -0.265, 13.924], [9.505, 2.781, 13.629], [4.17, -0.357, 19.078], [0.932, 6.58, 20.656], [0.554, 4.994, 18.612], [2.888, 0.497, 16.971], [6.684, 5.239, 12.351], [7.959, 3.29, 17.378], [3.455, 2.548, 13.617], [10.137, 3.013, 16.32]]}, "run_times": ["melt and quench of 2 cells with the learned potential PET-MAD, 64 runs (163 atoms): 2,132 to 4,833 s each on 4 vCPUs (AMD EPYC, Intel Xeon).", "r²SCAN relaxation, 127 runs (163 atoms): 269 to 2,180 s each on 16 vCPUs (AMD EPYC, Intel Xeon).", "HSE06 single point, 4 runs (163 atoms): 701 to 1,604 s each on 16 vCPUs (AMD EPYC, Intel Xeon)."]}